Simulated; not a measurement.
{"formula": "C26H34O8", "space_group": "P1", "property": "refractive index and optical absorption", "method": {"name": "r²SCAN+rVV10 by independent particles, moved to HSE06's gap, without excitons, local fields, phonons or spin–orbit coupling", "program": "dft", "known_error": "In our tests on three crystals of molecules or rare-gas atoms the refractive index was 6 to 9% too high, partly because their relaxed cells are denser than the measured ones."}, "notes": ["The onsets rest on HSE06's gap, which is too narrow in such crystals, and leave out excitons, which lower a real edge and so take back much of that error, or reverse it. In our two tests, that gap lay 0.3 and 0.4 eV above the measured edge of absorption.", "Coordinates of k are in the reciprocal axes of the conventional cell.", "The remaining notes are on the crystal's structure and ground state.", "In a crystal of molecules, the gap in r²SCAN+rVV10 was typically 35 to 45% narrower than by G₀W₀ in our tests."], "caution": "The crystal's structure or ground state is in some doubt; see the notes after the results.", "structure": {"cell": {"a": 6.318, "b": 6.881, "c": 13.759, "alpha": 104.61, "beta": 93.5, "gamma": 102.08}, "sites": [["C", "1a", 0, 0, 0], ["C", "1a", 0.0011, 0.2263, 0.0578], ["C", "1a", 0.0102, 0.241, 0.1695], ["C", "1a", 0.0346, 0.0626, 0.6624], ["C", "1a", 0.1606, 0.6722, 0.8225], ["C", "1a", 0.2295, 0.9723, 0.028], ["C", "1a", 0.3229, 0.6679, 0.5003], ["C", "1a", 0.562, 0.7881, 0.2757], ["C", "1a", 0.5842, 0.0128, 0.3272], ["C", "1a", 0.5957, 0.473, 0.7942], ["C", "1a", 0.6074, 0.7398, 0.1655], ["C", "1a", 0.6775, 0.8287, 0.5777], ["C", "1a", 0.7479, 0.3815, 0.3404], ["C", "1a", 0.7661, 0.6053, 0.8543], ["C", "1a", 0.7862, 0.1636, 0.312], ["C", "1a", 0.7583, 0.0373, 0.8508], ["C", "1a", 0.7948, 0.6273, 0.9665], ["C", "1a", 0.8215, 0.8726, 0.1471], ["C", "1a", 0.82, 0.1037, 0.1986], ["C", "1a", 0.8147, 0.8499, 0.0309], ["C", "1a", 0.8314, 0.9137, 0.6773], ["C", "1a", 0.8915, 0.7294, 0.7058], ["C", "1a", 0.9733, 0.1541, 0.387], ["C", "1a", 0.9464, 0.7461, 0.818], ["C", "1a", 0.9613, 0.9721, 0.8838], ["C", "1a", 1.0134, 0.8049, 0.1921], ["H", "1a", 0.0508, 0.6746, 0.1379], ["H", "1a", -0.0118, 0.2009, 0.6519], ["H", "1a", 0.1279, 0.2416, 0.3739], ["H", "1a", 0.1007, 0.0753, 0.8653], ["H", "1a", 0.0995, 0.9899, 0.5947], ["H", "1a", 0.1611, 0.9276, 0.2158], ["H", "1a", 0.1447, 0.5372, 0.7586], ["H", "1a", 0.161, 0.1059, 0.7265], ["H", "1a", 0.1928, 0.6274, 0.8911], ["H", "1a", 0.2296, 0.8126, 0.0237], ["H", "1a", 0.1667, 0.6134, 0.525], ["H", "1a", 0.2728, 0.4232, 0.1026], ["H", "1a", 0.2998, 0.7907, 0.8161], ["H", "1a", 0.2934, 0.0626, 0.1053], ["H", "1a", 0.3432, 0.0257, 0.979], ["H", "1a", 0.3161, 0.7854, 0.4606], ["H", "1a", 0.4003, 0.7026, 0.2826], ["H", "1a", 0.3776, 0.5405, 0.4523], ["H", "1a", 0.4722, 0.7597, 0.1182], ["H", "1a", 0.4771, 0.3772, 0.8264], ["H", "1a", 0.5709, 0.451, 0.7132], ["H", "1a", 0.6132, 0.5767, 0.1405], ["H", "1a", 0.6091, 0.3924, 0.2922], ["H", "1a", 0.6768, 0.7385, 0.3213], ["H", "1a", 0.6545, 0.5238, 0.9833], ["H", "1a", 0.6635, 0.8921, 0.0103], ["H", "1a", 0.6761, 0.1273, 0.1577], ["H", "1a", 0.7124, 0.4229, 0.4184], ["H", "1a", 0.893, 0.4931, 0.3338], ["H", "1a", 0.8489, 0.2626, 0.0345], ["H", "1a", 0.9397, 0.2216, 0.4635], ["H", "1a", 0.939, 0.573, 0.9854], ["H", "1a", 0.9735, 0.7541, 0.2589], ["H", "1a", 0.9895, -0.0018, 0.3828], ["O", "1a", 0.1679, 0.3549, 0.2264], ["O", "1a", 0.1786, 0.3682, 0.0385], ["O", "1a", 0.4544, 0.0704, 0.383], ["O", "1a", 0.4735, 0.7582, 0.5925], ["O", "1a", 0.6343, 0.1084, 0.9052], ["O", "1a", 0.7106, 1.0138, 0.7514], ["O", "1a", 0.7419, 0.8211, 0.4966], ["O", "1a", 0.9011, 0.5791, 0.6395]], "relaxed_in": "r²SCAN+rVV10", "starting_structure": "a measured one from the Crystallography Open Database"}, "values": {"refractive_index_at_long_wavelengths": 1.62, "electronic_permittivity": 2.63, "refractive_index_at_589_nm": 1.64, "refractive_index_at_589_nm_by_polarisation": {"at 21° from b": 1.59, "at 26° from a": 1.65, "at 32° from c": 1.67}, "birefringence_at_long_wavelengths": 0.082, "birefringence_at_589_nm": 0.087, "abbe_number": 56, "onset_of_direct_absorption_at_1_per_μm_eV": 5.41, "onset_above_band_gap_eV": 0.91, "onset_of_direct_absorption_at_10_per_μm_eV": 6.74, "direct_absorption_at_589_nm_per_μm": 0, "efficiency_of_an_ideal_solar_cell_0.5_μm_thick_by_direct_absorption_percent": 0.0}, "ground_state": {"method": "r²SCAN+rVV10", "program": "dft", "energy_above_hull_meV_per_atom": 182, "magnetic_order": "none"}, "notes_on_the_results": {"notes": ["Every transition is moved up by 1.36 eV, which makes the least direct gap 4.51 eV, as in HSE06. That is also its band gap, to within 0.02 eV.", "The transition across r²SCAN+rVV10's least direct gap, at the zone-boundary point k = (0, 0.5, 0), is forbidden or nearly so: its Kane energy 2|p|²/m is under 0.01 eV. The first transition at that point whose mean Kane energy is 1 eV or more lies 2.44 eV higher.", "Direct absorption that is under 1 per μm, but can still matter in a thick piece, begins at the least direct gap of 4.51 eV.", "Some polarisation reaches 1 per μm at 4.83 eV, and each has done so by 5.22 eV. But they don't all reach it at once until 5.98 eV.", "Up to 12 eV, the mean ε₂, smoothed by 0.1 eV, has peaks of 0.35 at 6.0 eV, 1.1 at 7.0 eV and 1.5 at 8.0 eV.", "The remaining notes are on the crystal's structure and ground state.", "The crystal's relaxation moved far from the starting structure.", "Its volume ends 7% smaller than in the measured structure from which it began. The calculation leaves out thermal and zero-point expansion."]}, "run_times": {"this_property": ["HSE06 single point with band energies (68 atoms, 12 k-points, bands at 7 k-points): 1.8 min on 16 vCPUs (Intel Xeon).", "r²SCAN+rVV10 single point with independent-particle optics (68 atoms, 32 k-points, 241 bands, k·p interpolation between the k-points): 83 s on 16 vCPUs (Intel Xeon).", "r²SCAN+rVV10 single point with independent-particle optics (68 atoms, 32 k-points, 1 k-point for the optics, 91 empty bands): 65 s on 16 vCPUs (Intel Xeon).", "Together these used 69 vCPU-minutes."]}}